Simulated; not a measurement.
{"formula": "LaNi12B6", "space_group": "Cmc2_1", "property": "formation and cohesive energy", "units": {"formation energy": "eV per atom", "cohesive energy": "eV per atom"}, "notes": ["The measured volume is a single paper's, mostly at room temperature, and other papers' can differ from it by 1 or 2%.", "These energies are for 0 K, without zero-point motion, and without spin–orbit coupling unless their method names it.", "The starting structure is a measured one from the Crystallography Open Database, with 38 atoms in the primitive cell.", "Each ground state has the lowest of a few collinear magnetic orders, which needn't be the real crystal's.", "A method without structure_from relaxed the crystal itself. Its time sums all of its runs on this crystal, with any search of magnetic orders. A method with structure_from starts from that ground state, whose runs its time leaves out, and so does one with relaxed_again_from, which then relaxes the crystal by its own method. Runs on elements and free atoms, which many crystals share, are mostly left out too. Machines differ, so like runs' times can differ severalfold. K-points are counted before symmetry."], "notes_on_several_methods": [{"methods": ["B3LYP", "HSE06", "HSE06+D3", "HSEsol", "PBE0", "r²SCAN0", "r²SCANh"], "note": "Elemental Ni's magnetic order and energy are in doubt, since its d orbitals have several states. In our tests in HSE06, a ferromagnet of lower symmetry lay 0.05 eV per atom below the cubic one that was compared."}], "calculated": {"the local density approximation": [{"method": "LDA", "program": "our DFT code", "notes": ["Its PAW files were made for PBE, and in tests two programs' LDA formation energies typically differed by 0.01 eV per atom, and by 0.02 in oxides."], "values": {"formation energy": -0.457}, "volume_above_measured_percent": -6.0, "magnetic_order": "none", "vCPU_hours": 3.4, "longest_run": "Our DFT code, LDA single point with band energies (38 atoms, 144 k-points, bands at 129 k-points): 87 s on 16 vCPUs (AMD EPYC)"}], "GGAs": [{"method": "AM05", "program": "VASP 6.6.1", "values": {"formation energy": -0.448}, "volume_above_measured_percent": -3.4, "magnetic_order": "none"}, {"method": "BLYP", "program": "our DFT code", "values": {"formation energy": -0.345}, "volume_above_measured_percent": 5.3, "magnetic_order": "none", "vCPU_hours": 1.5, "longest_run": "Our DFT code, BLYP single point with band energies (38 atoms, 144 k-points, bands at 122 k-points): 1.7 min on 16 vCPUs (AMD EPYC)"}, {"method": "PBE", "program": "our DFT code", "values": {"formation energy": -0.403}, "volume_above_measured_percent": 0.4, "magnetic_order": "none", "vCPU_hours": 3.6, "longest_run": "Our DFT code, PBE single point (76 atoms, 48 k-points, spin-polarised, light settings): 2.1 min on 16 vCPUs (AMD EPYC)"}, {"method": "PBEsol", "program": "our DFT code", "values": {"formation energy": -0.444}, "volume_above_measured_percent": -3.3, "magnetic_order": "none", "vCPU_hours": 3.6, "longest_run": "Our DFT code, PBEsol single point (76 atoms, 48 k-points, spin-polarised, light settings): 96 s on 16 vCPUs (AMD EPYC)"}, {"method": "revPBE", "program": "our DFT code", "values": {"formation energy": -0.394}, "volume_above_measured_percent": 2.2, "magnetic_order": "none", "vCPU_hours": 3.8, "longest_run": "Our DFT code, revPBE single point (76 atoms, 48 k-points, spin-polarised, light settings): 2.1 min on 16 vCPUs (AMD EPYC)"}, {"method": "RPBE", "program": "our DFT code", "values": {"formation energy": -0.388}, "volume_above_measured_percent": 2.8, "magnetic_order": "none", "vCPU_hours": 4.0, "longest_run": "Our DFT code, RPBE single point (76 atoms, 48 k-points, spin-polarised, light settings): 2.0 min on 16 vCPUs (Intel Xeon)"}], "GGAs with dispersion forces": [{"method": "BEEF-vdW", "program": "VASP 6.6.1", "values": {"formation energy": -0.366}, "volume_above_measured_percent": 1.8, "magnetic_order": "none"}, {"method": "optB86b-vdW", "program": "VASP 6.6.1", "values": {"formation energy": -0.409}, "volume_above_measured_percent": -1.1, "magnetic_order": "none"}, {"method": "optB88-vdW", "program": "VASP 6.6.1", "values": {"formation energy": -0.384}, "volume_above_measured_percent": 0.5, "magnetic_order": "none"}, {"method": "PBE+D3", "program": "our DFT code", "values": {"formation energy": -0.415}, "volume_above_measured_percent": -2.7, "magnetic_order": "none", "vCPU_hours": 4.5, "longest_run": "Our DFT code, PBE+D3 single point (38 atoms, 96 k-points, spin-polarised, light settings): 3.1 min on 16 vCPUs (AMD EPYC)"}, {"method": "rev-vdW-DF2", "program": "VASP 6.6.1", "values": {"formation energy": -0.406}, "volume_above_measured_percent": -1.1, "magnetic_order": "none"}, {"method": "revPBE+D3", "program": "our DFT code", "values": {"formation energy": -0.414}, "volume_above_measured_percent": -4.0, "magnetic_order": "none", "vCPU_hours": 3.6, "longest_run": "Our DFT code, revPBE+D3 single point (38 atoms, 96 k-points, spin-polarised, light settings): 92 s on 16 vCPUs (AMD EPYC)"}, {"method": "rVV10", "program": "VASP 6.6.1", "values": {"formation energy": -0.35}, "volume_above_measured_percent": 1.9, "magnetic_order": "none"}, {"method": "vdW-DF-cx", "program": "VASP 6.6.1", "values": {"formation energy": -0.427}, "volume_above_measured_percent": -2.2, "magnetic_order": "none"}, {"method": "vdW-DF2", "program": "VASP 6.6.1", "values": {"formation energy": -0.287}, "volume_above_measured_percent": 7.6, "magnetic_order": "none"}, {"method": "vdW-DF3-opt2", "program": "VASP 6.6.1", "values": {"formation energy": -0.407}, "volume_above_measured_percent": -1.3, "magnetic_order": "none"}], "meta-GGAs": [{"method": "LAK", "program": "VASP 6.6.1", "values": {"formation energy": -0.289}, "volume_above_measured_percent": 2.1, "magnetic_order": "none", "notes_on_the_results": {"notes": ["Its formation energy is from double hcp La (space group P6_3/mmc, antiferromagnetic in LAK, unlike the real metal), ferromagnetic fcc Ni (space group Fm-3m) and α-rhombohedral B (space group R-3m)."]}}, {"method": "MS2", "program": "VASP 6.6.1", "values": {"formation energy": -0.289}, "volume_above_measured_percent": -2.9, "magnetic_order": "none"}, {"method": "revTPSS", "program": "VASP 6.6.1", "notes": ["In our tests this functional took one or more elements, which it isn't run on, to energies that seem too low by over 0.1 eV per atom. A compound could do the same."], "values": {"formation energy": -0.419}, "volume_above_measured_percent": -3.6, "magnetic_order": "none"}, {"method": "r²SCAN", "program": "our DFT code", "values": {"formation energy": -0.407, "cohesive energy": 5.51}, "volume_above_measured_percent": -2.1, "magnetic_order": "none", "vCPU_hours": 5.5, "longest_run": "Our DFT code, r²SCAN single point (76 atoms, 48 k-points, spin-polarised, light settings): 2.2 min on 16 vCPUs (AMD EPYC)"}, {"method": "r²SCAN", "program": "VASP 6.6.1", "values": {"formation energy": -0.407, "cohesive energy": 5.49}, "volume_above_measured_percent": -2.1, "magnetic_order": "none"}, {"method": "r²SCAN+D3", "program": "our DFT code", "values": {"formation energy": -0.411}, "volume_above_measured_percent": -3.5, "magnetic_order": "none", "vCPU_hours": 5.2, "longest_run": "Our DFT code, r²SCAN+D3 single point (76 atoms, 48 k-points, spin-polarised, light settings): 2.2 min on 16 vCPUs (AMD EPYC)"}, {"method": "r²SCAN+D4", "program": "our DFT code", "values": {"formation energy": -0.421}, "volume_above_measured_percent": -3.1, "magnetic_order": "none", "vCPU_hours": 4.6, "longest_run": "Our DFT code, r²SCAN+D4 single point (38 atoms, 96 k-points, spin-polarised, light settings): 2.1 min on 16 vCPUs (AMD EPYC)"}, {"method": "r²SCAN+rVV10", "program": "our DFT code", "values": {"formation energy": -0.409, "cohesive energy": 5.72}, "volume_above_measured_percent": -2.9, "magnetic_order": "none", "vCPU_hours": 4.7, "longest_run": "Our DFT code, r²SCAN+rVV10 single point (76 atoms, 48 k-points, spin-polarised, light settings): 2.2 min on 16 vCPUs (AMD EPYC)"}], "hybrid functionals": [{"method": "B3LYP", "program": "our DFT code", "values": {"formation energy": -0.329}, "volume_above_measured_percent": 1.6, "magnetic_order": "none", "vCPU_hours": 46, "longest_run": "Our DFT code, B3LYP single point (38 atoms, 32 k-points, spin-polarised): 35 min on 32 vCPUs (AMD EPYC)"}, {"method": "HSE06", "program": "our DFT code", "values": {"formation energy": -0.34}, "volume_above_measured_percent": -2.3, "magnetic_order": "ferromagnetic", "vCPU_hours": 107, "longest_run": "Our DFT code, HSE06 relaxation (38 atoms, 32 k-points, spin-polarised, 7 steps): 70 min on 32 vCPUs (AMD EPYC)", "notes_on_the_results": {"notes": ["Its formation energy is from double hcp La (space group P6_3/mmc), fcc Ni (space group Fm-3m, antiferromagnetic in the lowest state that our search found in HSE06, unlike the real metal) and α-rhombohedral B (space group R-3m)."]}}, {"method": "HSE06+D3", "program": "our DFT code", "values": {"formation energy": -0.378}, "volume_above_measured_percent": -6.1, "magnetic_order": "ferromagnetic", "vCPU_hours": 156, "longest_run": "Our DFT code, HSE06+D3 relaxation (38 atoms, 32 k-points, spin-polarised, 7 steps): 2.2 h on 32 vCPUs (Intel Xeon)"}, {"method": "HSEsol", "program": "our DFT code", "values": {"formation energy": -0.393}, "volume_above_measured_percent": -5.0, "magnetic_order": "ferromagnetic", "vCPU_hours": 87, "longest_run": "Our DFT code, HSEsol relaxation (38 atoms, 32 k-points, spin-polarised, 7 steps): 65 min on 32 vCPUs (AMD EPYC)"}, {"method": "PBE0", "program": "our DFT code", "values": {"formation energy": -0.34}, "volume_above_measured_percent": -2.7, "magnetic_order": "none", "vCPU_hours": 75, "longest_run": "Our DFT code, PBE0 single point (38 atoms, 32 k-points, spin-polarised): 55 min on 32 vCPUs (AMD EPYC)", "notes_on_the_results": {"notes": ["Its formation energy is from double hcp La (space group P6_3/mmc), fcc Ni (space group Fm-3m, antiferromagnetic in the lowest state that our search found in PBE0, unlike the real metal) and α-rhombohedral B (space group R-3m)."]}}, {"method": "r²SCAN0", "program": "our DFT code", "values": {"formation energy": -0.261}, "volume_above_measured_percent": -3.5, "magnetic_order": "ferromagnetic", "vCPU_hours": 221, "longest_run": "Our DFT code, r²SCAN0 relaxation (38 atoms, 32 k-points, spin-polarised, 7 steps): 2.6 h on 32 vCPUs (AMD EPYC)", "notes_on_the_results": {"notes": ["Its formation energy is from double hcp La (space group P6_3/mmc), fcc Ni (space group Fm-3m, antiferromagnetic in the lowest state that our search found in r²SCAN0, unlike the real metal) and α-rhombohedral B (space group R-3m)."]}}, {"method": "r²SCANh", "program": "our DFT code", "values": {"formation energy": -0.389}, "volume_above_measured_percent": -3.0, "magnetic_order": "ferromagnetic, too faint to trust", "vCPU_hours": 111, "longest_run": "Our DFT code, r²SCANh relaxation (38 atoms, 32 k-points, spin-polarised, 6 steps): 91 min on 32 vCPUs (Intel Xeon)"}]}, "without_a_value": [{"methods": ["PBE+U in our DFT code"], "why": "Our set-up doesn't run it: PBE+U's Hubbard U and elements' energies were fitted to oxides, and don't hold in an alloy."}, {"methods": ["SCAN in VASP"], "why": "Our set-up doesn't run it."}, {"methods": ["OFR2 in VASP"], "why": "Our set-up doesn't run it."}]}